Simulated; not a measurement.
{"formula": "LaPd2SnSb", "space_group": "P4/nmm", "property": "orbital make-up of the electronic states", "method": {"name": "r²SCAN, with Löwdin's projections of the states", "program": "our DFT code", "known_error": "In our tests on 61 crystals, our DFT code and VASP agreed within 0.05 eV on a centre and 1 point on a share nine times in ten, but another choice of orbitals often changes a share by 10 to 60% of itself, and typically moves a centre by 0.1 eV, or by 0.3 for an early metal's d and 0.7 for a metal's p."}, "notes": ["Our DFT code projects the states on free atoms' orbitals, made orthogonal by Löwdin's method, and our own script averages over energy, so counts and shares are approximate.", "A shell's centre is the mean energy of the middle 80% of its filled states, over all its element's atoms, and its marks are the means around their 10% and 90% points. Its count includes its share of the bonds, so a formally empty shell has one too.", "Energies are from the Fermi level, and states are counted down to −12 eV, or −17 for La 5d, Sn 5s, Sn 5p, Sb 5s and Sb 5p. A shell may have gaps between its marks, so its centre is a mean and needn't be a level. Weight in a distant band can pull a mark far out, and the centre too.", "Densities of states are of both spins, and are converged to about 5%, except beside narrow peaks and in dips. Those at the Fermi level are averaged over about 0.1 eV, so beside a steep edge they take in its tail.", "The rest of the states lies in shells that aren't named, such as most elements' outer s, or in no orbital, as between the atoms. Most metals' empty p shells aren't projected on, so their neighbours' counts and shares take in part of that weight.", "The d shell of La is wide enough to take in part of the neighbours' states, so its weight in the filled states and at the Fermi level can be too high.", "The f shell of La is empty in the free atom, so its count is mixed in from other states, and its weight in the filled states and at the Fermi level depends much on the projection.", "These states are calculated without spin–orbit coupling, which would split Sb 5p and Sn 5p."], "values": {"filled_shells": {"La 5d": {"electrons_per_atom": 2.0, "centre_eV": -2.25, "lower_mark_eV": -6.9, "upper_mark_eV": -0.2}, "La 4f": {"electrons_per_atom": 0.2, "centre_eV": -1.67, "lower_mark_eV": -4.7, "upper_mark_eV": -0.1}, "Pd 4d": {"electrons_per_atom": 9.3, "centre_eV": -3.37, "lower_mark_eV": -4.8, "upper_mark_eV": -1.9}, "Sn 5s": {"electrons_per_atom": 1.4, "centre_eV": -7.69, "lower_mark_eV": -8.6, "upper_mark_eV": -3.0}, "Sn 5p": {"electrons_per_atom": 2.8, "centre_eV": -2.66, "lower_mark_eV": -4.6, "upper_mark_eV": -0.4}, "Sb 5s": {"electrons_per_atom": 1.6, "centre_eV": -9.67, "lower_mark_eV": -11.6, "upper_mark_eV": -2.7}, "Sb 5p": {"electrons_per_atom": 3.3, "centre_eV": -3.64, "lower_mark_eV": -6.3, "upper_mark_eV": -0.8}}, "states_at_the_fermi_level_per_eV_per_atom": 0.59, "mean_states_per_eV_per_atom_in_ranges_from_the_fermi_level": {"−1.5 to 0 eV": 0.56, "−0.3 to 0 eV": 0.68, "0 to 0.3 eV": 0.46, "0 to 1.5 eV": 0.45}, "shares_at_the_fermi_level_percent": {"La 5d": 28, "Pd 4d": 21, "Sn 5p": 21, "Sb 5p": 15, "La 4f": 4, "Sb 5s": 3, "Sn 5s": 2, "the rest": 6}, "states_at_the_fermi_level_per_eV_per_atom_of_its_element": {"La 5d": 0.84, "La 4f": 0.11, "Pd 4d": 0.31, "Sn 5s": 0.047, "Sn 5p": 0.61, "Sb 5s": 0.098, "Sb 5p": 0.45}}, "structure": {"origin_choice": 2, "cell": {"a": 4.72, "c": 10.343}, "sites": [["La", "2c", 0.25, 0.25, 0.2455], ["Pd", "2a", 0.75, 0.25, 0], ["Pd", "2c", 0.25, 0.25, 0.6229], ["Sn", "2c", 0.25, 0.25, 0.8771], ["Sb", "2b", 0.75, 0.25, 0.5]], "relaxed_in": "r²SCAN", "starting_structure": "a calculated one from the Open Quantum Materials Database"}, "ground_state": {"method": "r²SCAN", "program": "our DFT code", "energy_above_hull_meV_per_atom": 91, "magnetic_order": "none"}, "notes_on_the_results": {"notes": ["Within 1.5 eV of the Fermi level the density of states, per eV and atom and averaged over about 0.1 eV, is highest (0.82) at the upper end of that range. Within 1.5 eV of the Fermi level it is lowest (0.34) at +0.40 eV."]}, "run_times": {"this_property": ["Our DFT code, r²SCAN single point with density of states (10 atoms, 256 k-points, 1,372-point k-mesh for the density of states): 12 s on 16 vCPUs (AMD EPYC)."]}}